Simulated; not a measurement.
{"formula": "CeU4CN4", "space_group": "R-3m", "property": "magnetic ground state among collinear orders", "method": {"name": "r²SCAN", "program": "dft", "known_error": "On compounds of Ce, Yb and the actinides in our tests, it told rightly whether a magnet has a net moment or is an antiferromagnet in 29 of 41, and gave moments to 30 of 43 that have no magnetic order. Its competing phases and elements may have used any of our builds. Put on one zero, their energies agreed within 0.13 meV per atom in nine of ten, but about one magnetic run in fifty ended in another state."}, "notes": ["The moments are spins alone, and a site's is that within a sphere whose radius is about 0.4 of its atom's shortest bond.", "A label such as U1 counts that element's sites, in the structure's order.", "The values with spin–orbit coupling rest on a further run, with no atom moved and the spins started along c. All the others leave it out. A small change in an actinide's spin doesn't show that the coupling matters little.", "r²SCAN leaves the 4f electron of trivalent Ce at the Fermi level, which can make an insulator a metal. A partly filled 4f shell has several states in r²SCAN, and a calculation can end in one that is up to 0.1 eV per atom above the lowest.", "A partly filled 5f shell has several states in r²SCAN, and a calculation can end in one that is up to 0.1 eV per atom above the lowest, with another gap and another ranking of the magnetic orders. In our tests, r²SCAN's volumes for metals with moments on uranium ran from 4% too small to 7% too large.", "The moments on uranium are the spins alone, without the orbital moment, which opposes the spin and is usually as large or larger. The real moments on uranium, and their order, may be quite different, and in many such metals they vanish.", "DFT can miss strong correlation in the 5f bands of uranium, so the real states at the Fermi level may be quite different.", "r²SCAN can give a metal moments that are too large, or that the real one lacks, and can choose the wrong order.", "The moment on Ce is the spin alone, without the orbital moment, which opposes the spin and is usually larger."], "caution": "Some of these results are doubtful; see the notes after them.", "structure": {"cell": {"a": 3.472, "c": 43.811}, "sites": [["Ce", "3a", 0, 0, 0], ["U", "6c", 0, 0, 0.2005], ["U", "6c", 0, 0, 0.4003], ["C", "3b", 0, 0, 0.5], ["N", "6c", 0, 0, 0.0991], ["N", "6c", 0, 0, 0.2972]], "relaxed_in": "r²SCAN", "starting_structure": "a calculated one, made by putting other elements into a structure from the Materials Project or the Crystallography Open Database and relaxing it with the learned potential PET-OMat"}, "values": {"magnetic_order": "antiferromagnetic", "kind_of_order_is_decided_in_this_method": true, "net_moment_μB_per_formula_unit": 0.0, "site_moments_μB": {"Ce": [0.31, -0.31], "U1": [1.46, -1.46], "U2": [1.44, -1.44], "N2": [0.06, -0.06]}, "with_spin_orbit": {"sizes_of_spin_moments_μB": {"Ce": 0.04, "U": 1.26}}, "without_it_on_the_same_k_points": {"sizes_of_spin_moments_μB": {"Ce": 0.41, "U": 1.46}}, "list_of_orders": [{"order": "the ground state's order (spins opposed in all of the U1–U2 pairs at 3.49 Å, all of the U1–U1 pairs at 3.54 Å, all of the U1–U2 pairs at 4.93 Å, none of the U2–U2 pairs at 6.19 Å and all of the Ce–U2 pairs at 3.55 Å)", "energy_meV_per_magnetic_atom": -5.0}, {"order": "spins opposed in all of the U1–U2 pairs at 3.49 Å, all of the U1–U1 pairs at 3.54 Å, all of the U1–U2 pairs at 4.93 Å, all of the U2–U2 pairs at 6.19 Å and half of the Ce–U2 pairs at 3.55 Å", "energy_meV_per_magnetic_atom": -3.3}, {"order": "parallel spins", "energy_meV_per_magnetic_atom": 0}]}, "ground_state": {"method": "r²SCAN", "program": "dft", "energy_above_hull_meV_per_atom": 17}, "notes_on_the_results": {"notes": ["By their coarse meshes of k-points, the list's energies can be several meV off.", "Spins are parallel out to 3.47 Å, and opposed in all of the U1–U2 pairs at 3.51 Å and in all of the U1–U1 pairs at 3.58 Å. The pairs of U spins that N bridges at over 140° are U–N–U at 4.94 Å (179°), all opposed.", "This is the lowest state found from 25 collinear starts. The list's distances and energies, per U, are from rougher runs with fewer k-points, on the structure relaxed from parallel spins. With the two compared states relaxed and with the full k-points, this state lies 13.3 meV per U below parallel spins. The list leaves out further states, from +0.9 up."]}}